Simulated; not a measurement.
{"material": "anatase TiO₂ with 4 La for Ti and 2 O vacancies in 8 formula units, in the lowest arrangement found, stress-free", "wanted": "its permittivity, soft modes and gap, as a capacitor's dielectric", "series": ["anatase TiO₂ with 4 M for Ti and 2 O vacancies in 8 formula units, in the lowest arrangement found, stress-free: M changes", "anatase TiO₂ with n times 2 La for Ti and 1 O vacancy, in the lowest arrangement found, stress-free: the share changes"], "method": "Plane-wave PAW DFT in VASP 6.6.1 (a patched build, r10), at 0 K and without spin, in a neutral periodic cell, Ti₄La₄O₁₄. It has a cutoff of 600 eV, mostly the GW potentials, a correction for Pulay stress, and 8 k-points, moved a quarter of a step off Γ. The learned potential PET-MAD relaxed all 194 distinct arrangements of the added and missing atoms. It then searched for distortions from 222 shaken starts, and PBEsol relaxed its lowest minimum. The arrangements had two searches, of which the second and longer favoured symmetric ones, and replaced the first only if PBEsol put it 3 meV per formula unit lower. As the cell repeats, its added La atoms form endless rows of sites under 4 Å apart. Each functional relaxed the atoms and the lattice itself, and went on downhill wherever a vibration at Γ was unstable, alone or with a strain, whose stiffness was taken from the learned potential. So only distortions with this cell's period were tried. Force constants are by central differences: along all 63 directions in PBEsol, and along the soft and polar ones (18 in r²SCAN+rVV10 and 17 in the LDA) in the others, with PBEsol's between the rest. Optical permittivities and Born charges are by perturbation theory, which VASP doesn't have for meta-GGAs. So each permittivity that is labelled r²SCAN+rVV10 has that functional's structure and forces, but PBEsol's optical part and Born charges on that structure. For fields of 1 MV/cm, the atoms are relaxed at fixed strain under the field's forces on their zero-field Born charges, with the symmetry that the field leaves. Gaps are on a finer mesh through Γ. A hybrid's is for the r²SCAN+rVV10 structure, as PBEsol's gap there plus the hybrid's change from it on a coarse mesh. The dielectric-dependent hybrid is PBE0 with its share of exact exchange set to 1 over PBEsol's mean optical permittivity there.", "definitions": "Permittivities are relative and at fixed strain, for one domain with classical ions at 0 K, and have no part from moving walls, hopping defects or carriers. a, b and c are the conventional axes of the ideal anatase structure, as this cell deforms them. Where it shears them, values along a, b and c are along the three perpendicular directions that lie nearest to them. A mean is a third of the trace. A numerical range is for every force constant being 0.1 eV/Å² stiffer or softer, and a permittivity is given as over a value where a direction that carries a dipole is too flat to resolve. The permittivity between two fields is the change in electric displacement over the change in field, each applied to the relaxed cell. An axis's soft mode is the lowest transverse vibration that gives at least a tenth of the ions' permittivity along it, or else the one that gives most. Where several give about a tenth, a slight change in the forces can change which that is. A negative frequency is an imaginary one. A polar distortion is one that allows a polarisation which the ions on their ideal sites wouldn't, and may be only a dopant's off-centring. Shifts are from the nearest ideal sites, less the anions' mean shift. Their polarisation has no part from the electrons, and includes that of the atoms that move around a dopant or vacancy, which isn't ferroelectricity. Space groups hold within 0.012 Å, and coordinations are Hoppe's effective ones. A cell's framework is the bonds of the cations on Ti's sites, up to 1.3 times each one's mean length. The cell counts as its phase while it keeps most of the ideal framework's bonds, gains few others, and keeps roughly its shape, so it may be tilted, distorted, or rebuilt around a dopant.", "known_errors": ["Against measurements, where the first method is judged by marks that were set beforehand. In these checks alone, a cell with any polar distortion counts as having a 1/ε of 0, since none of the measured crystals is ferroelectric.", "1/ε of rutile, anatase, SnO₂ and GeO₂ at room temperature, in r²SCAN+rVV10, PBEsol and the LDA: 7 values are off by a mean 27%, 31% and 21%, or with signs −23%, −31% and −19% (mark 20%). That misses.", "1/ε of rutile, titanates and BaZrO₃ under 50 K, in r²SCAN+rVV10, PBEsol and the LDA: 6 values are off by a mean 32%, 49% and 31%, or with signs −27%, −49% and −2.7% (mark 20%). That misses.", "1/ε between undoped oxides or their axes, in r²SCAN+rVV10, PBEsol and the LDA: 20 changes are off by 23%, 24% and 26% of their mean size (mark 50%); the sign is right in 20, 20 and 20 of 20 (mark 80%). That passes. Scored again afterwards, with each polar cell's own permittivity: 20 changes are off by 24%, 26% and 26% of their mean size; the sign is right in 20, 19 and 20 of 20.", "1/ε with doping or alloying, in rutile, perovskites and MgO, where Al in rutile has only a sign, in r²SCAN+rVV10, PBEsol and the LDA: 7 changes are off by 132%, 122% and 136% of their mean size (mark 50%); the sign is right in 8, 5 and 7 of 10 (mark 80%). That misses. Scored again afterwards, with each polar cell's own permittivity: 7 changes are off by 62%, 72% and 63% of their mean size; the sign is right in 8, 6 and 7 of 10.", "SrTiO₃'s permittivity between ±1 MV/cm at room temperature, from a fit that is probably extrapolated, and which of two directions in rutile a field lowers more, in r²SCAN+rVV10, PBEsol and the LDA: 1 value is off by 39%, 54% and 17%, or with signs 39%, 54% and 17% (mark 30%); the sign is right in 1, 1 and 1 of 1 (mark 100%). That misses.", "Undoped oxides' soft modes at room temperature, in r²SCAN+rVV10, PBEsol and the LDA: 11 values are off by a mean 17%, 27% and 15%, or with signs −14%, −27% and −9% (mark 15%). That misses.", "Undoped oxides' lattice constants at room temperature, in r²SCAN+rVV10, PBEsol and the LDA: 12 values are off by a mean 0.2%, 0.3% and 1.2%, or with signs −0.2%, −0.3% and −1.2% (mark 0.5%). That passes.", "Undoped oxides' optical permittivity, which for the first method is PBEsol's on its structure, in r²SCAN+rVV10, PBEsol and the LDA: 7 values are off by a mean 15%, 16% and 15%, or with signs 15%, 16% and 15% (mark 10%). That misses.", "Undoped oxides' gaps, mostly optical ones, in HSE06, the dielectric-dependent hybrid, r²SCAN+rVV10, PBEsol and the LDA: 18 values are off by a mean 8%, 6%, 29%, 42% and 40%, or with signs −2.6%, 3.0%, −29%, −42% and −40% (mark 10%); 11 changes are off by 38%, 20%, 38%, 48% and 43% of their mean size (mark 50%); the sign is right in 10, 11, 10, 9 and 10 of 11 (mark 80%). That passes.", "A ferroelectric cell's permittivity is that of one frozen domain. So a dopant or strain that makes it more polar can lower it here, and yet raise it at room temperature, by bringing the Curie point nearer. No such permittivity has a check against measurements.", "A finer k-mesh moved a soft mode's force constant by up to 0.1 eV/Å² in rutile, anatase and SrTiO₃, which is about 3% of a permittivity of 100, and 30% of one of 1,000. Equivalent axes can differ by as much. Four cases were repeated whole on finer meshes, which moved their gaps by under 1%.", "In the first 63 repeats in Quantum ESPRESSO, with other potentials, PBEsol's 1/ε differed by a median 3%. Soft crystals differed more: KTaO₃'s permittivity was about 330 here and 2,500 there, and BaO's 109 and 75.", "A doped cell is one arrangement, and not an average over them. So the arrangement, and the cell's shape, can decide the sign of a change, and of a trend with the share.", "The learned potential slightly favours polar forms. Of the first 135 cells that were searched again from another seed, two ended lower, by 1 and 4 meV per formula unit. "], "doubts": ["Some of these results are doubtful; see the notes after them."], "static_permittivity_along_a_b_c": {"r²SCAN+rVV10": [12.6, 15.2, 12.8], "PBEsol": [12.7, 15.1, 13.0], "LDA": [12.2, 15.2, 12.8]}, "mean_static_permittivity": {"r²SCAN+rVV10": 13.5, "PBEsol": 13.6, "LDA": 13.4}, "optical_permittivity_along_a_b_c": {"PBEsol on the r²SCAN+rVV10 structure": [4.28, 4.1, 4.31], "PBEsol": [4.28, 4.12, 4.31], "LDA": [4.35, 4.18, 4.38]}, "along b (the most polarisable axis in PBEsol)": {"static_permittivity's_numerical_range": {"r²SCAN+rVV10": [14.5, 17.0], "PBEsol": [14.6, 15.8], "LDA": [14.4, 17.5]}, "permittivity_between_fields_of_±1_MV_per_cm": {"r²SCAN+rVV10": 15.3, "PBEsol": 15.1, "LDA": 15.2}, "polarisation_gained_in_each_field_uC_per_cm2": {"r²SCAN+rVV10": [1.26, 1.26], "PBEsol": [1.25, 1.25], "LDA": [1.25, 1.25]}, "energy_stored_in_each_field_J_per_cm3": {"r²SCAN+rVV10": [0.63, 0.63], "PBEsol": [0.63, 0.63], "LDA": [0.62, 0.62]}}, "soft_mode_along_a_b_c_per_cm": {"r²SCAN+rVV10": [190, 53, 149], "PBEsol": [189, 66, 217], "LDA": [191, 50, 228]}, "its_share_of_the_ions'_permittivity": {"r²SCAN+rVV10": [0.21, 0.17, 0.1], "PBEsol": [0.22, 0.15, 0.27], "LDA": [0.19, 0.17, 0.22]}, "the_cell's_lowest_and_highest_optical_vibration_per_cm": {"PBEsol": [32, 873]}, "gap_eV": {"r²SCAN+rVV10": 4.58, "PBEsol": 4.12, "LDA": 4.14, "HSE06": 5.81, "dielectric-dependent hybrid": 6.43}, "dielectric-dependent_hybrid's_share_of_exact_exchange": 0.236, "space_group": {"r²SCAN+rVV10": "P2_1/c", "PBEsol": "P2_1/c", "LDA": "P2_1/c"}, "a_b_c_A": {"r²SCAN+rVV10": [3.74, 4.03, 11.834], "PBEsol": [3.74, 4.037, 11.743], "LDA": [3.711, 3.969, 11.673]}, "angles_deg": {"r²SCAN+rVV10": [90.0, 90.0, 98.0], "PBEsol": [90.0, 90.0, 97.8], "LDA": [90.0, 90.0, 97.5]}, "volume_per_formula_unit_A3": {"r²SCAN+rVV10": 44.16, "PBEsol": 43.9, "LDA": 42.61}, "mean_polar_shift_of_Ti_along_a_b_c_A": {"r²SCAN+rVV10": [0.0, 0.0, 0.0], "PBEsol": [0.0, 0.0, 0.0], "LDA": [0.0, 0.0, 0.0]}, "what_explains_them_in_r²SCAN+rVV10": {"by_element": {"Ti": {"mean_bond_A": 1.817, "shortest_bond_A": 1.804, "coordination": 4.0, "largest_shift_A": 1.2, "mean_PBEsol_born_charge_along_a_b_c_e": [4.22, 4.09, 4.27]}, "La": {"mean_bond_A": 2.419, "shortest_bond_A": 2.394, "coordination": 6.0, "largest_shift_A": 1.14, "mean_PBEsol_born_charge_along_a_b_c_e": [4.42, 4.1, 4.64]}, "O": {"largest_shift_A": 1.62, "mean_PBEsol_born_charge_along_a_b_c_e": [-2.47, -2.34, -2.55]}}, "framework's_bonds": {"ideal": 42, "lost": 6, "new": 4}, "cations_on_the_sites_beside_each_anion_vacancy": ["La Ti Ti", "La Ti Ti"], "valence_edge": {"over_the_mean_potential_at_the_oxygen_cores_eV": 121.66, "elements'_shares": {"O": 0.96}}, "conduction_edge": {"over_the_mean_potential_at_the_oxygen_cores_eV": 126.24, "elements'_shares": {"Ti": 0.83, "La": 0.09, "O": 0.08}}}, "changes": {"from": "anatase TiO₂, stress-free", "1000 over the mean static permittivity": {"r²SCAN+rVV10": 52.8, "PBEsol": 54.1, "LDA": 52.2, "methods_agree_on_the_sign": "yes"}, "the permittivity between fields of ±1 MV/cm along the most polarisable axis": {"r²SCAN+rVV10": -42.0, "PBEsol": -47.5, "LDA": -37.9, "methods_agree_on_the_sign": "yes"}, "the gap, in eV": {"r²SCAN+rVV10": 2.03, "PBEsol": 1.98, "LDA": 2.03, "HSE06": 2.12, "dielectric-dependent hybrid": 2.93, "methods_agree_on_the_sign": "yes"}}, "a_further_search": "A search three times as long as the first, from another seed, ended no more than 0.5 meV per formula unit lower in PBEsol.", "r²SCAN+rVV10_structure": {"cell_A": [[3.461, 3.751, -0.001], [4.001, -4.291, 0.0], [-0.002, -0.001, -11.834]], "fractional_positions": {"Ti": "0.8842 0.5942 0.5027; 0.8842 0.0942 0.7624; 0.6158 0.9058 0.2624; 0.6158 0.4058 0.0027", "La": "0.3655 0.1321 0.5276; 0.1345 0.3679 0.2375; 0.1345 0.8679 0.0276; 0.3655 0.6321 0.7375", "O": "0.7500 0.7500 0.3825; 0.0436 0.8639 0.8281; 0.4564 0.1361 0.3281; 0.3750 0.2197 0.0773; 0.0436 0.3639 0.4370; 0.6183 0.9705 0.6763; 0.8817 0.0295 0.1763; 0.1250 0.7803 0.5773; 0.4564 0.6361 0.9370; 0.1250 0.2803 0.6877; 0.8817 0.5295 0.0888; 0.6183 0.4705 0.5888; 0.7500 0.2500 0.8825; 0.3750 0.7197 0.1877"}}, "notes_on_the_results": {"doubts": ["From some starts the learned potential relaxed the anatase cell into another structure, which it put about 160 meV per formula unit lower, so that cell is probably only metastable.", "The anatase cell is partly rebuilt, since its framework has 4 bonds that the ideal phase lacks."]}, "run_times": ["a search with the learned potential PET-MAD, 2 runs (22 atoms): 359 to 374 s each on 16 vCPUs (AMD EPYC, Intel Xeon).", "a search with the learned potential PET-MAD (22 atoms): 424 s on 32 vCPUs (Intel Xeon).", "PBEsol relaxation in VASP, 3 runs (22 atoms): 267 to 295 s each on 16 vCPUs (AMD EPYC).", "PBEsol forces on displaced atoms in VASP, 2 runs (22 atoms): 1,221 to 1,691 s each on 16 vCPUs (AMD EPYC, Intel Xeon).", "r²SCAN+rVV10 relaxation in VASP (22 atoms): 922 s on 16 vCPUs (AMD EPYC).", "PBEsol permittivity and Born charges by perturbation theory in VASP, 2 runs (22 atoms): 789 to 1,147 s each on 16 vCPUs (AMD EPYC).", "r²SCAN+rVV10 forces on displaced atoms in VASP, 3 runs (22 atoms): 623 to 1,532 s each on 16 vCPUs (AMD EPYC, Intel Xeon).", "r²SCAN+rVV10 relaxation under constant forces in VASP (22 atoms): 978 s on 16 vCPUs (Intel Xeon).", "r²SCAN+rVV10 levels on a fine mesh in VASP (22 atoms): 584 s on 16 vCPUs (AMD EPYC).", "PBEsol relaxation under constant forces in VASP (22 atoms): 316 s on 16 vCPUs (AMD EPYC).", "PBEsol levels on a fine mesh in VASP, 2 runs (22 atoms): 298 to 445 s each on 16 vCPUs (AMD EPYC, Intel Xeon).", "LDA relaxation in VASP (22 atoms): 358 s on 16 vCPUs (AMD EPYC).", "LDA forces on displaced atoms in VASP (22 atoms): 858 s on 16 vCPUs (AMD EPYC).", "LDA permittivity and Born charges by perturbation theory in VASP (22 atoms): 772 s on 16 vCPUs (Intel Xeon).", "LDA relaxation under constant forces in VASP (22 atoms): 261 s on 16 vCPUs (AMD EPYC).", "LDA levels on a fine mesh in VASP (22 atoms): 291 s on 16 vCPUs (AMD EPYC).", "HSE06 single point in VASP (22 atoms): 528 s on 32 vCPUs (Intel Xeon).", "dielectric-dependent hybrid single point in VASP (22 atoms): 685 s on 32 vCPUs (AMD EPYC).", "a relaxation with the learned potential PET-MAD (22 atoms): 35 s on 8 vCPUs (Intel Xeon)."]}